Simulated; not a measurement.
{"formula": "V2O5", "space_group": "C2/c", "property": "pair of antisites", "of": {"defect": "O and V on each other's sites", "ends_as": "another defect, in which an exchanged atom lies far from the site that it was given", "charge": 0}, "method": {"name": "r²SCAN supercell, relaxed in a fixed cell", "program": "dft", "known_error": "It wasn't checked against measurement; in seven tests a larger cell changed it by up to 0.34 eV, and may change it by more where the two atoms aren't neighbours or leave their sites."}, "notes": ["Two nearby atoms of unlike elements, from among O and V, were exchanged in a supercell of 112 atoms that repeats every 10.7 Å, and all atoms were relaxed in the fixed cell.", "Only the neutral defect was calculated, though in a crystal with a gap a charged one may cost less.", "An element's sites are numbered in the order in which the structure lists them.", "The remaining notes are on the crystal's structure and ground state.", "A real form can lie above another if it is made at high pressure or temperature. DFT can also misrank two forms, as r²SCAN puts rutile above anatase, and hcp Co above bcc.", "The gap in r²SCAN is typically 20 to 30% too narrow, by our tests."], "caution": "Some of these results are doubtful; see the notes after them.", "values": {"energy_to_exchange_two_nearby_atoms_eV": 4.21}, "structure": {"cell": {"a": 11.847, "b": 4.647, "c": 5.344, "beta": 103.82}, "sites": [["V", "8f", 0.1413, 0.239, 0.2401], ["O", "4e", 0, 0.1146, 0.25], ["O", "8f", 0.1094, 0.4378, 0.9822], ["O", "8f", 0.2039, 0.0679, 0.6327]], "relaxed_in": "r²SCAN", "starting_structure": "a calculated one from the Materials Project"}, "ground_state": {"method": "r²SCAN", "program": "dft", "energy_above_hull_meV_per_atom": 49, "magnetic_order": "none"}, "notes_on_the_results": {"notes": ["The cheapest pair that stays exchanged is O2–V (1.63 Å), whose exchange takes 4.21 eV.", "The exchanged V ends 1.2 Å from the site that it was given, so the energy is that of what the swap turns into, and not of a plain pair of antisites. The distances that shorten by 0.4 Å or more, to under 3.6 Å, are 1 O–V from 2.73 to 1.65 Å, 2 O–V from 2.66 to 1.85 Å, 1 O–V from 2.60 to 1.98 Å, 1 V–V from 3.74 to 2.80 Å, 1 O–O from 1.77 to 1.35 Å, 1 O–V from 3.47 to 2.83 Å and 12 more, which may include new bonds. Besides, 2 O and 1 V move by 0.9 to 1.2 Å.", "It has a moment of 2.00 μB. The crystal's gap in r²SCAN is 1.64 eV, and the swap leaves 2.0 electrons in it, about 1.1 eV above the valence band. Further filled levels lie up to about 0.1 eV above the valence band.", "A learned potential (PET-OMat) gave DFT its first guess, and found no other low minimum by pushing the atoms around this pair, leaving aside any in which it goes back. O3–V (2.01 Å), O3–V (1.77 Å), O1–V (1.78 Å), O3–V (2.20 Å) and O1–V (3.20 Å) don't count, since on relaxing one of the two atoms goes back to its own site, or to another site of its element, or a like atom takes the site that it left. The relaxation kept any symmetry that the pair has, which may be all that stops its atoms from going back.", "The remaining notes are on the crystal's structure and ground state.", "The crystal lies 49 meV per atom above another structure of this formula, one from our own calculations in space group P4/n.", "Another structure of this formula, a measured one (COD 2020756) in space group Pmmn, lies 37 meV per atom below the crystal."]}, "run_times": {"this_property": ["The learned potential PET-OMat, relaxations of a supercell with an antisite pair, 2 runs (112 atoms): 4.1 min (2 defect positions) and 4.5 min (4 defect positions) on 16 vCPUs.", "r²SCAN relaxation in a fixed cell, 13 runs (112 atoms, 6 k-points): from 72 s (7 steps) to 5.7 min (44 steps) on 16 vCPUs (AMD EPYC), summing to 39 min.", "r²SCAN single point, 17 runs (112 atoms, spin-polarised): from 52 s (6 k-points) to 2.4 min (18 k-points) on 16 vCPUs (AMD EPYC), summing to 21 min.", "r²SCAN single point, 2 runs (14 atoms): 7 s (48 k-points) and 9 s (144 k-points) on 4 vCPUs (AMD EPYC).", "Together these used 19 vCPU-hours.", "Its runs, timed or not, include those on the perfect crystal."]}}